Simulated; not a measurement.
{"formula": "MgRh7", "space_group": "Fm-3m", "property": "relaxed structure and formation energy", "method": {"name": "r²SCAN", "program": "dft", "known_error": "On alloys and other crystals with few anions or none in our tests, it missed measured formation enthalpies by 0.05 eV per atom and volumes by 1.5% on average. Its competing phases and elements may have used any of our builds. Put on one zero, their energies agreed within 0.13 meV per atom in nine of ten, but about one magnetic run in fifty ended in another state."}, "notes": ["A learned potential took the relaxation's first steps, and DFT finished it. No distortion of lower symmetry was looked for, except any that an order of spins or orbitals brings, so the crystal may be unstable against one.", "The hull is built from a list of measured and predicted phases of these elements, in the same method. Most of those were relaxed by a learned potential and then loosely by DFT, which in a few left the potential's cell as it was.", "In our tests the cohesive energies of 22 transition metals missed by 0.4 eV per atom on average, and a compound carries its elements' errors in proportion.", "The states at the Fermi level are averaged over about 0.1 eV.", "A label such as Rh1 counts that element's sites, in the structure's order.", "The formation energy is relative to hcp Mg and fcc Rh.", "Our list of phases has no other structure of this formula, so none was compared."], "values": {"formation_energy_eV_per_atom": -0.15, "energy_above_hull_meV_per_atom": 0, "cohesive_energy_eV_per_atom": 5.12, "band_gap_eV": 0.0, "states_at_fermi_level_per_eV_per_atom": 0.98, "unenhanced_sommerfeld_coefficient_mJ_per_K2_per_mol_of_atoms": 2.31, "density_g_per_cm3": 11.15, "volume_Å3_per_atom": 13.86, "magnetic_order": "none", "dimensions_of_bonding": 3, "is_polar": false, "nearest_neighbours_Å": {"Mg–Rh": 2.7, "Rh–Rh": 2.7}, "neighbours": {"Mg": "12 Rh at 2.70 Å [cuboctahedron]", "Rh1": "12 Rh at 2.70 Å [cuboctahedron]", "Rh2": "2 Mg at 2.70 Å and 10 Rh at 2.70 Å [cuboctahedron]"}, "lowest_mixture_of_other_formulas": [{"formula": "MgRh3", "space_group": "Imm2", "share_of_atoms": 0.5, "formation_energy_eV_per_atom": -0.267, "structure_is_from": "the Materials Project"}, {"formula": "Rh", "share_of_atoms": 0.5}], "energy_above_that_mixture_meV_per_atom": -17}, "structure": {"cell": {"a": 7.627}, "sites": [["Mg", "4a", 0, 0, 0], ["Rh", "4b", 0.5, 0.5, 0.5], ["Rh", "24d", 0, 0.25, 0.25]], "relaxed_in": "r²SCAN", "before_relaxation": {"source": "a calculated one from the Alexandria database", "space_group": "Fm-3m", "cell": {"a": 7.705}, "sites": [["Mg", "4a", 0, 0, 0], ["Rh", "4b", 0.5, 0.5, 0.5], ["Rh", "24d", 0, 0.25, 0.25]]}}, "notes_on_the_results": {"notes": ["The relaxed crystal is itself among the listed phases, one from Alexandria.", "No lower state came from starting with parallel or opposed spins."]}, "run_times": {"relaxation_and_ground_state": ["The learned potential PET-MAD, first guess at the structure, which DFT may not use (8 atoms): 16 s on 4 vCPUs (AMD EPYC).", "r²SCAN single point, 11 runs (8 atoms): from 5 s (7×7×7 k-mesh, light settings) to 12 s (7×7×7 k-mesh, spin-polarised, light settings) on 4 vCPUs (AMD EPYC), summing to 85 s.", "r²SCAN single point (16 atoms, 216 k-points, spin-polarised, light settings): 22 s on 16 vCPUs (AMD EPYC).", "r²SCAN relaxation (8 atoms, 7×7×7 k-mesh, 5 steps): 11 s on 4 vCPUs (AMD EPYC).", "r²SCAN single point with band energies (8 atoms, 432 k-points, bands at 72 k-points): 13 s on 4 vCPUs (AMD EPYC).", "Together these used 14 vCPU-minutes."]}}